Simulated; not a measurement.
{"formula": "Gd2PtAl4Ge2", "space_group": "I4/mmm", "property": "orbital make-up of the electronic states", "method": {"name": "r²SCAN, with Löwdin's projections of the states", "program": "our DFT code", "known_error": "In our tests on 61 crystals, our DFT code and VASP agreed within 0.05 eV on a centre and 1 point on a share nine times in ten, but another choice of orbitals often changes a share by 10 to 60% of itself, and typically moves a centre by 0.1 eV, or by 0.3 for an early metal's d and 0.7 for a metal's p."}, "notes": ["Our DFT code projects the states on free atoms' orbitals, made orthogonal by Löwdin's method, and our own script averages over energy, so counts and shares are approximate.", "A shell's centre is the mean energy of the middle 80% of its filled states, over all its element's atoms, and its marks are the means around their 10% and 90% points. Its count includes its share of the bonds, so a formally empty shell has one too.", "r²SCAN puts Gd's filled 4f states about 3 eV too high, and its empty ones too low.", "Energies are from the Fermi level, and states are counted down to −12 eV, or −17 for Gd 5d, Al 3p, Ge 4s and Ge 4p. A shell may have gaps between its marks, so its centre is a mean and needn't be a level. Weight in a distant band can pull a mark far out, and the centre too.", "Densities of states are of both spins, and are converged to about 5%, except beside narrow peaks and in dips. Those at the Fermi level are averaged over about 0.1 eV, so beside a steep edge they take in its tail.", "The rest of the states lies in shells that aren't named, such as most elements' outer s, or in no orbital, as between the atoms. Most metals' empty p shells aren't projected on, so their neighbours' counts and shares take in part of that weight.", "The d shell of Gd is wide enough to take in part of the neighbours' states, so its weight in the filled states and at the Fermi level can be too high.", "These states are calculated without spin–orbit coupling, which would split Gd 4f and Pt 5d.", "The remaining notes are on the crystal's structure and ground state.", "r²SCAN can choose the wrong magnetic order in a metal."], "caution": "The crystal's structure or ground state is in some doubt; see the notes after the results.", "structure": {"cell": {"a": 4.232, "c": 19.574}, "sites": [["Gd", "4e", 0, 0, 0.1867], ["Pt", "2a", 0, 0, 0], ["Al", "8g", 0, 0.5, 0.0701], ["Ge", "4e", 0, 0, 0.3389]], "relaxed_in": "r²SCAN", "starting_structure": "a calculated one, made by putting other elements into a structure from the Materials Project or the Crystallography Open Database and relaxing it with the learned potential PET-OMat"}, "values": {"filled_shells": {"Gd 5d": {"electrons_per_atom": 2.4, "centre_eV": -2.65, "lower_mark_eV": -7.6, "upper_mark_eV": -0.4}, "Gd 4f": {"electrons_per_atom": 7.0, "centre_eV": -5.57, "lower_mark_eV": -5.6, "upper_mark_eV": -5.5}, "Pt 5d": {"electrons_per_atom": 9.0, "centre_eV": -5.47, "lower_mark_eV": -6.8, "upper_mark_eV": -3.5}, "Al 3p": {"electrons_per_atom": 2.0, "centre_eV": -4.61, "lower_mark_eV": -9.5, "upper_mark_eV": -1.3}, "Ge 4s": {"electrons_per_atom": 1.3, "centre_eV": -9.02, "lower_mark_eV": -10.6, "upper_mark_eV": -5.3}, "Ge 4p": {"electrons_per_atom": 3.0, "centre_eV": -3.18, "lower_mark_eV": -6.0, "upper_mark_eV": -1.4}}, "states_at_the_fermi_level_per_eV_per_atom": 0.34, "mean_states_per_eV_per_atom_in_ranges_from_the_fermi_level": {"−1.5 to 0 eV": 0.28, "−0.3 to 0 eV": 0.3, "0 to 0.3 eV": 0.38, "0 to 1.5 eV": 0.75}, "shares_at_the_fermi_level_percent": {"Gd 5d": 41, "Al 3p": 19, "Ge 4p": 18, "Gd 4f": 5, "Pt 5d": 3, "Ge 4s": 1, "the rest": 14}, "states_at_the_fermi_level_per_eV_per_atom_of_its_element": {"Gd 5d": 0.62, "Gd 4f": 0.073, "Pt 5d": 0.099, "Al 3p": 0.15, "Ge 4s": 0.016, "Ge 4p": 0.27}}, "ground_state": {"method": "r²SCAN", "program": "our DFT code", "energy_above_hull_meV_per_atom": 0, "magnetic_order": "antiferromagnetic"}, "notes_on_the_results": {"notes": ["Within 1.5 eV of the Fermi level the density of states, per eV and atom and averaged over about 0.1 eV, is highest (4.37) at the upper end of that range. Within 1.5 eV of the Fermi level it is lowest (0.23) at −0.35 eV.", "The remaining notes are on the crystal's structure and ground state.", "In its magnetic order, a distortion strains the crystal by up to 0.3%, which is averaged out in the structure that is given."]}, "run_times": {"this_property": ["Our DFT code, r²SCAN single point with density of states (18 atoms, 6×6×6 k-mesh, 1,584-point k-mesh for the density of states, spin-polarised): 4.0 min on 16 vCPUs (Intel Xeon)."]}}